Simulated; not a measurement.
{"formula": "Zn3Mn6O16", "space_group": "P2_1", "property": "relaxed structure and formation energy", "method": {"name": "r²SCAN+U (U = 1.7 eV on Mn)", "program": "dft", "known_error": "On oxides and halides with a U in our tests, it missed measured formation enthalpies by 0.03 eV per atom and volumes by 1% on average. Its competing phases and elements may have used any of our builds. Put on one zero, their energies agreed within 0.13 meV per atom in nine of ten, but about one magnetic run in fifty ended in another state."}, "notes": ["DFT took every step of the relaxation. No distortion of lower symmetry was looked for, except any that an order of spins or orbitals brings, so the crystal may be unstable against one.", "The hull is built from a list of measured and predicted phases of these elements, in the same method. Most of those were relaxed by a learned potential and then loosely by DFT, which in a few left the potential's cell as it was.", "The energies of the metals with a U, and of O₂, F₂ and Cl₂, each have a shift that is fitted to measured formation enthalpies.", "A label such as Zn1 counts that element's sites, in the structure's order.", "The formation energy is relative to hcp Zn, Mn's fitted energy and O₂'s fitted energy.", "In our tests on oxides, the gap in r²SCAN with a U missed measured ones by 0.5 eV on average, and was about as often too wide as too narrow.", "r²SCAN+U can choose the wrong magnetic order, or give one to a crystal that really has none."], "caution": "Some of these results are doubtful; see the notes after them.", "structure": {"cell": {"a": 8.176, "b": 8.146, "c": 8.16, "beta": 90.76}, "sites": [["Zn", "2a", 0.0069, 0, 0.2455], ["Zn", "2a", 0.2498, 0.2399, 0.0062], ["Zn", "2a", 0.2616, 0.7517, 0.507], ["Mn", "2a", 0.1238, 0.3701, 0.3759], ["Mn", "2a", 0.1293, 0.6179, 0.1272], ["Mn", "2a", 0.1256, 0.1209, 0.6289], ["Mn", "2a", 0.3734, 0.6189, 0.8802], ["Mn", "2a", 0.3759, 0.8651, 0.1239], ["Mn", "2a", 0.372, 0.3639, 0.6185], ["O", "2a", 0.0979, 0.1322, 0.8576], ["O", "2a", 0.1092, 0.8958, 0.6163], ["O", "2a", 0.1152, 0.6085, 0.3654], ["O", "2a", 0.1151, 0.1454, 0.3962], ["O", "2a", 0.1314, 0.3592, 0.6145], ["O", "2a", 0.1342, 0.3862, 0.1517], ["O", "2a", 0.1438, 0.6056, 0.9022], ["O", "2a", 0.153, 0.851, 0.1389], ["O", "2a", 0.3451, 0.1473, 0.6463], ["O", "2a", 0.3515, 0.3819, 0.4072], ["O", "2a", 0.3613, 0.6309, 0.1139], ["O", "2a", 0.3579, 0.5959, 0.6549], ["O", "2a", 0.3866, 0.38, 0.8663], ["O", "2a", 0.3889, 0.8393, 0.8988], ["O", "2a", 0.3959, 0.0923, 0.1159], ["O", "2a", 0.4052, 0.8579, 0.3575]], "relaxed_in": "r²SCAN+U (U = 1.7 eV on Mn)", "before_relaxation": {"source": "a calculated one from the Materials Project", "space_group": "P2_1", "cell": {"a": 8.293, "b": 8.295, "c": 8.302, "beta": 90.39}, "sites": [["Zn", "2a", 0.0035, 0, 0.2478], ["Zn", "2a", 0.2533, 0.2447, 0.0014], ["Zn", "2a", 0.2588, 0.7497, 0.5041], ["Mn", "2a", 0.1265, 0.3711, 0.3739], ["Mn", "2a", 0.1272, 0.621, 0.1251], ["Mn", "2a", 0.1286, 0.1212, 0.6265], ["Mn", "2a", 0.3744, 0.6247, 0.8772], ["Mn", "2a", 0.3745, 0.8694, 0.1219], ["Mn", "2a", 0.3756, 0.3672, 0.6186], ["O", "2a", 0.1012, 0.1336, 0.8564], ["O", "2a", 0.1082, 0.8962, 0.6137], ["O", "2a", 0.1137, 0.6093, 0.3629], ["O", "2a", 0.1154, 0.1461, 0.3944], ["O", "2a", 0.1347, 0.3597, 0.6123], ["O", "2a", 0.1347, 0.3886, 0.1486], ["O", "2a", 0.1435, 0.6102, 0.8993], ["O", "2a", 0.1496, 0.8537, 0.1364], ["O", "2a", 0.3489, 0.1471, 0.6398], ["O", "2a", 0.3531, 0.3843, 0.4025], ["O", "2a", 0.3599, 0.6353, 0.1112], ["O", "2a", 0.361, 0.6002, 0.6512], ["O", "2a", 0.3884, 0.3844, 0.8625], ["O", "2a", 0.3897, 0.8448, 0.8976], ["O", "2a", 0.3944, 0.0973, 0.1155], ["O", "2a", 0.4006, 0.861, 0.3573]]}}, "values": {"formation_energy_eV_per_atom": -1.662, "energy_above_hull_meV_per_atom": 104, "band_gap_eV": 0.22, "gap_is_direct": true, "least_direct_gap_eV": 0.22, "density_g_per_cm3": 4.78, "volume_Å3_per_atom": 10.87, "magnetic_order": "ferromagnetic", "kind_of_order_is_decided_in_this_method": true, "net_moment_μB_per_formula_unit": 16.0, "dimensions_of_bonding": 3, "is_polar": true, "nearest_neighbours_Å": {"Mn–O": 1.74, "Zn–O": 1.91}, "neighbours": {"Zn1, Zn2 and Zn3": "4 O at 1.91 to 2.02 Å [ZnO₄ tetrahedron, angles 102 to 117°]", "Mn1, Mn2, Mn3, Mn4, Mn5 and Mn6": "6 O at 1.74 to 2.03 Å [MnO₆ octahedron, uneven bonds, angles 78 to 101°]", "O1, O2, O4, O6, O7, O8, O12, O15 and O16": "2 Mn at 1.83 to 1.92 Å and 1 Zn at 1.91 to 1.94 Å", "O3, O5 and O13": "3 Mn at 1.94 to 2.03 Å and 1 Zn at 1.97 to 2.02 Å", "O9, O10 and O14": "2 Mn at 1.74 to 1.88 Å (101 to 103° apart)", "O11": "3 Mn (1 at 1.90 and 2 at 1.91 Å)"}, "shortest_distances_of_other_pairs_Å": {"Mn–Mn": 2.82, "Zn–Mn": 3.31, "Zn–Zn": 3.42}, "lowest_mixture_of_other_formulas": [{"formula": "Zn2Mn3O8", "space_group": "Pmn2_1", "share_of_atoms": 0.78, "formation_energy_eV_per_atom": -1.84, "structure_is_by_analogy": true}, {"formula": "MnO2", "space_group": "P4_2/mnm", "share_of_atoms": 0.18, "formation_energy_eV_per_atom": -1.836, "structure_is_from": "the Materials Project"}, {"formula": "O2", "share_of_atoms": 0.04}], "energy_above_that_mixture_meV_per_atom": 104}, "notes_on_the_results": {"notes": ["Through its 4 O, each Zn shares corners with 9 Mn. Through their 6 O, Mn1 to Mn3 each share edges with 4 Mn, and corners with 5 Zn. Through their 6 O, Mn4 to Mn6 each share edges with 4 Mn, and corners with 4 Zn.", "Started from a learned potential's guess instead, DFT ends with 4 of the 50 atoms over 0.15 Å from the places that are given, by up to 0.26 Å for O, and with other spins. That is 94 meV higher for all 50 atoms together, though on another k-mesh.", "No other structure of this formula was found to lie lower.", "Occupations of the d shells' natural orbitals, out of 1 for each spin, with U = 1.7 eV on Mn: Mn1, majority 0.99 × 2, 0.97, 0.50, 0.48 and minority 0.33, 0.32, 0.15, 0.14, 0.11; Mn2, majority 0.99 × 2, 0.98, 0.49, 0.48 and minority 0.33, 0.32, 0.14 × 2, 0.11; Mn3, majority 0.99, 0.98, 0.96, 0.51, 0.49 and minority 0.32 × 2, 0.15, 0.14, 0.11; Mn4, majority 0.99, 0.98, 0.92, 0.51, 0.50 and minority 0.34, 0.33, 0.15, 0.14, 0.11. Other sites are left out.", "The electrons with a U may settle in several states, and this is the lowest that a search found in this cell.", "The band gap is direct, at a point near k = (0.33, 0, 0.45). Both edges of the gap belong to the majority spin. The conduction bands are as low at the zone-boundary point k = (0.5, 0, −0.5), to within 0.01 eV. Here k is in the reciprocal axes of the conventional cell."]}, "run_times": {"relaxation_and_ground_state": ["The learned potential PET-OMat, first guess at the structure, which DFT may not use (50 atoms): 8 s on 4 vCPUs (AMD EPYC).", "r²SCAN+U single point, 147 runs: from 16 s (50 atoms, 12 k-points, spin-polarised, light settings) to 4.3 min (100 atoms, 40 k-points, spin-polarised) on 16 vCPUs, summing to 3.0 h.", "r²SCAN+U search for the lowest filling of the orbitals, 3 runs (50 atoms, 4 k-points, spin-polarised, light settings): 65 to 92 s each on 4 vCPUs (Intel Xeon), summing to 4.0 min.", "r²SCAN+U search for the lowest filling of the orbitals (100 atoms, 4 k-points, spin-polarised, light settings): 70 s on 16 vCPUs (Intel Xeon).", "r²SCAN+U relaxation, 15 runs (spin-polarised): from 86 s (50 atoms, 36 k-points, 3 steps) to 14 min (50 atoms, 90 k-points, 20 steps) on 16 vCPUs, summing to 67 min.", "r²SCAN+U single point with band energies, 3 runs (50 atoms, 90 k-points, spin-polarised): from 2.1 min (bands at 10 k-points) to 3.0 min (bands at 41 k-points) on 16 vCPUs (Intel Xeon), summing to 8.0 min.", "Together these used 69 vCPU-hours."]}}